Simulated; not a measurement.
{"formula": "C2H12ClNNa2O8P2", "space_group": "P2_1/m", "property": "spin–orbit splittings at the band edges", "method": {"name": "r²SCAN with spin–orbit coupling", "program": "dft", "known_error": "In our tests on 11 semiconductors with no atom heavier than tellurium, r²SCAN's split-off energies were typically 5% under the measured ones (in Carrier and Wei, arXiv:cond-mat/0403409), while its gaps are usually too narrow, and its spin splittings have had only one test against measurement (Sakano et al., arXiv:1205.3005)."}, "notes": ["The bands, and so the gap, were made self-consistent with spin–orbit coupling, with no atom moved.", "The crystal has an inversion, which with time reversal keeps every level twofold, so no band's spins are split.", "The remaining notes are on the crystal's structure and ground state.", "The gap in r²SCAN+rVV10 is typically 20 to 30% too narrow, by our tests."], "caution": "Some of these results are doubtful; see the notes after them.", "values": {"r²SCAN_gap_without_the_coupling_eV": 6.09, "r²SCAN_gap_with_the_coupling_eV": 6.09, "valence_top_at": "Γ", "conduction_bottom_at": "Γ", "valence_spin_splitting_meV": 0, "valence_spin_splitting_coefficient_α_eV_Å": 0, "conduction_spin_splitting_meV": 0, "conduction_spin_splitting_coefficient_α_eV_Å": 0}, "structure": {"cell": {"a": 5.454, "b": 10.269, "c": 10.202, "beta": 104.71}, "sites": [["Na", "2a", 0, 0, 0], ["Na", "2e", 0.3293, 0.25, 0.9916], ["C", "2e", 0.2373, 0.25, 0.3669], ["C", "2e", 0.2625, 0.25, 0.52], ["P", "4f", 0.3741, 0.0987, 0.317], ["O", "4f", 0.2025, 0.5102, 0.3581], ["O", "4f", 0.2434, 0.0636, 0.8537], ["O", "4f", 0.3381, 0.0953, 0.1665], ["O", "4f", 0.3546, 0.5885, 0.5992], ["N", "2e", 0.9602, 0.25, 0.296], ["H", "2e", 0.4614, 0.25, 0.5759], ["H", "2e", 0.9253, 0.25, 0.1903], ["H", "4f", 0.1308, 0.6707, 0.6736], ["H", "4f", 0.1241, 0.0577, 0.7655], ["H", "4f", 0.1722, 0.1638, 0.5494], ["H", "4f", 0.265, 0.5429, 0.4558], ["H", "4f", 0.3933, 0.0144, 0.8476], ["Cl", "2e", 0.8106, 0.25, 0.9749]], "relaxed_in": "r²SCAN+rVV10", "starting_structure": "a measured one from the Crystallography Open Database"}, "ground_state": {"method": "r²SCAN+rVV10", "program": "dft", "energy_above_hull_meV_per_atom": 76, "magnetic_order": "none"}, "notes_on_the_results": {"notes": ["Without the coupling, the valence edge at Γ has three levels within 106 meV. With it, the second pair of levels there lies 76 meV lower than the first, and the third 123 meV lower. The closest fit to one threefold level has a split-off energy of 55 meV. That doesn't count as a value, since without the coupling another level lies only 112 meV beyond them, and may be among those pairs.", "Without the coupling, the conduction edge isn't a threefold level that lies clear of the other bands, so it gets no split-off energy."]}, "run_times": {"this_property": ["r²SCAN single point, 2 runs (56 atoms): 8 s (20 k-points) and 16 s (72 k-points) on 16 vCPUs (AMD EPYC).", "r²SCAN single point with band energies, 2 runs (56 atoms, 20 k-points): 11 s (bands at 5 k-points) and 21 s (bands at 54 k-points) on 16 vCPUs (AMD EPYC).", "r²SCAN+SOC single point with band energies (56 atoms, 20 k-points, with a search for the band edges over many further k-points): 24 s on 16 vCPUs (AMD EPYC).", "Together these used 21 vCPU-minutes."]}}